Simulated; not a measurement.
{"formula": "MgSnN2", "space_group": "I-42d", "property": "point defect", "of": {"defect": "O on N's site"}, "method": {"name": "r²SCAN supercell at one k-point, searched from several starting structures in PBEsol, relaxed in VASP, given its energies by single points in our DFT code, corrected for its size, and set against HSE06's band edges", "program": "VASP 6.6.1 for the supercells' structures, with our DFT code for their energies, our DFT code for the band edges and the permittivity, and pydefect 0.10.1 for the correction", "known_error": "Twenty donors' levels were 0.15 eV from measured ones on average, but the seven deeper than 0.1 eV were 0.4 off and the worst 1.4; formation energies were 0.5 eV off for Schottky and Frenkel pairs, nearly all in halides, and a like calculation of neutral oxygen vacancies was 0.8 eV off. All those tests but the oxygen vacancies' had VASP's energies for the supercells, and not our DFT code's. The cells weren't relaxed again in our DFT code, which would usually change the energies only slightly."}, "notes": ["Charges from +1 to −1 were calculated, in a supercell of 64 atoms whose images lie 9.7 Å apart. There, at one mean-value k-point, away from Γ, VASP relaxed eleven defect structures with PBEsol, and then, with r²SCAN, the best at each charge that the defect held. A relaxation stops, often at its first step in the second functional, once it is predicted to gain under 4 meV more in the first or 8 meV in the second, and that gain is counted. One that runs out of steps may have up to 50 meV left. The size correction (after Kumagai and Oba) uses a static permittivity of 9.3 to 10.2 by axis.", "Only the nearest neighbours are listed, so longer bonds may be left out.", "The remaining notes are on the crystal's structure and ground state.", "The gap in r²SCAN is typically 20 to 30% too narrow, by our tests."], "caution": "Some of these results are doubtful; see the notes after them.", "values": {"host_band_gap_eV": 2.18, "stable_charges": [1, 0], "transition_levels": [{"charges": "+1/0", "above_valence_band_eV": 2.15, "below_conduction_band_eV": 0.03, "kind": "shallow donor"}], "formation_energy_with_fermi_level_at_valence_band_top_eV": {"+1": -0.4, "0": 1.75}, "formation_energy_with_fermi_level_in_mid_gap_eV": 0.69, "growth_for_these_energies": {"chemical_potentials_from_elements_at_0_K_eV": {"O": -4.6, "N": -0.29}, "in_equilibrium_with": ["elemental Sn", "solid Mg₃N₂ from the Materials Project", "solid MgO from the Materials Project"]}}, "structure": {"cell": {"a": 4.83, "c": 9.564}, "sites": [["Mg", "4a", 0, 0, 0], ["Sn", "4b", 0, 0, 0.5], ["N", "8d", 0.254, 0.25, 0.125]], "relaxed_in": "r²SCAN", "starting_structure": "a calculated one from the Open Quantum Materials Database"}, "ground_state": {"method": "r²SCAN", "program": "our DFT code", "energy_above_hull_meV_per_atom": 21, "magnetic_order": "none"}, "notes_on_the_results": {"notes": ["Aligned by the mean electrostatic potential, HSE06's valence-band top lies 0.54 eV below r²SCAN's, and its conduction-band bottom 0.12 eV above r²SCAN's, whose gap is 1.51 eV with the supercell's settings. These values leave out spin–orbit coupling, which hardly changes the ground state's gap. Unless it is said below, a deep level stays put while those edges move, so its depth changes by that edge's shift.", "The formation energies and levels are from single points in our DFT code with r²SCAN, at the same k-point, on the structures that VASP relaxed: the perfect cell's and the defect's at charges of +1 and −1. The elements' energies are our DFT code's too, as the chemical potentials are. The structures, the spins, the orbitals that decide which states count and the band masses are VASP's. So are r²SCAN's own gap and band edges above.", "The level (+1/0) is shallow: no deeper state of its electron was found by a search that began in PBEsol, and a hydrogen-like model with a calculated band mass of 0.18 free-electron masses binds it by roughly 0.027 eV.", "At a charge of +1, it has 2 Mg at 2.13 Å and 2 Sn at 2.15 Å, where N had 2 Sn at 2.07 Å and 2 Mg at 2.10 Å.", "By these energies the crystal can't form from N₂ at 1000 K and 1 bar (−1.03 eV for N), so the growth that needs the least of that gas is taken, whether or not it is the best.", "At a charge of −1 the extra electrons spread widely from each of the search's usual starting structures that settled in PBEsol, whose conduction band lies too low. So four distorted starting structures were relaxed again at a k-point where that band lies 0.89 eV higher. The lowest structure that kept those electrons localised was relaxed in r²SCAN at the usual k-point, and kept them there too.", "With the Fermi level at the valence-band top, the formation energy is 5.48 eV at a charge of −1. By these runs that charge is never stable, and in a larger cell the defect may not keep it.", "With the Fermi level less than 0.40 eV above the valence-band top its energy is below zero, so it would form until it had pushed the Fermi level back.", "The remaining notes are on the crystal's structure and ground state.", "The crystal lies 21 meV per atom above another structure of this formula, one from the Materials Project in space group Pna2_1."]}, "run_times": {"this_property": ["Our DFT code, HSE06 single point (8 atoms, 147 k-points): 7.6 min on 16 vCPUs (AMD EPYC).", "Our DFT code, r²SCAN single point with band energies (8 atoms, 6×6×6 k-mesh, bands at 4 k-points): 8 s on 4 vCPUs (AMD EPYC).", "Our DFT code, r²SCAN DFPT Γ-point phonons, permittivity and Born charges with their ground state (8 atoms, 200 k-points, further k-points of its own for the field's response): 28 s on 16 vCPUs (AMD EPYC).", "pydefect, finite-size charge corrections, 11 runs: 2 to 3 s each on 4 vCPUs, summing to 26 s.", "Our DFT code, r²SCAN single point, 3 runs (64 atoms, 1 k-point): from 39 s to 44 s (both of those: charged cell) on 4 vCPUs (Intel Xeon), summing to 2.0 min.", "Its runs, timed or not, include those on the perfect crystal, and any on an element, but not those behind its hull of competing phases."]}}